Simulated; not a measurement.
{"formula": "CaLa2S4", "space_group": "I-42d", "property": "dielectric response", "method": {"name": "r²SCAN perturbation theory, at 0 K", "program": "dft", "known_error": "In our tests against measurements, in r²SCAN, electronic permittivities of main-group and closed-shell compounds were typically 4% too high (65 crystals), and static ones from 20 to 40 were 16% off (20, mostly measured at room temperature)."}, "notes": ["The indices and the reflectance, at normal incidence, hold well below the gap and above the vibrations, and the polarisability is by Clausius and Mossotti's relation. A single permittivity is a mean over directions, and the single index and the reflectance follow from the mean electronic permittivity. The principal indices are listed lowest first, and the birefringence is their spread.", "Tensors have x along a and y in the plane of a and b, and a Born tensor is that of the atom at its site's listed position, with a row for each direction of the field.", "The listed frequencies are harmonic, at Γ and transverse, with each degenerate set given once. Stability away from Γ wasn't calculated.", "The static permittivity is for a cell that keeps its shape, so it leaves out any part from a piezoelectric strain.", "The remaining notes are on the crystal's structure and ground state.", "The gap in r²SCAN is typically 20 to 30% too narrow, by our tests."], "caution": "Some of these results are doubtful; see the notes after them.", "structure": {"cell": {"a": 8.686, "c": 8.749}, "sites": [["Ca", "4a", 0, 0, 0], ["La", "8d", 0.3689, 0.25, 0.125], ["S", "16e", 0.0721, 0.181, 0.3041]], "relaxed_in": "r²SCAN", "starting_structure": "a calculated one from the Materials Project"}, "values": {"static_permittivity": 21.0, "electronic_permittivity": 6.63, "ionic_permittivity": 14.4, "refractive_index": 2.57, "principal_refractive_indices": [2.569, 2.569, 2.584], "birefringence": 0.015, "reflectance_below_the_gap": 0.194, "electronic_polarisability_Å3_per_formula_unit": 25.7, "static_permittivity_tensor": [[19.8, 0, 0], [0, 19.8, 0], [0, 0, 23.5]], "electronic_permittivity_tensor": [[6.6, 0, 0], [0, 6.6, 0], [0, 0, 6.68]], "born_charges_e": [{"site": "Ca", "mean": 2.58, "tensor": [[2.49, 0.04, 0], [-0.04, 2.49, 0], [0, 0, 2.76]]}, {"site": "La", "mean": 4.12, "tensor": [[3.92, 0, 0], [0, 4.39, -0.15], [0, -0.22, 4.05]]}, {"site": "S", "mean": -2.71, "tensor": [[-3.06, 0.07, 0.23], [0.08, -2.34, -0.14], [0.37, -0.04, -2.72]]}], "infrared_active_frequencies_cm-1": [81, 87, 116, 132, 136, 158, 165, 184, 195, 196, 203, 211, 214, 233, 287], "permittivity_that_each_adds": [0.65, 0.22, 0.43, 2.47, 2.23, 0.72, 1.3, 0.93, 1.41, 2.03, 1.16, 0.56, 0.02, 0.22, 0.04], "other_optical_frequencies_cm-1": [81, 84, 93, 125, 137, 170, 173, 220, 225, 249, 252, 261, 262, 291], "highest_polar_longitudinal_frequency_cm-1": 314}, "measured": ["Measured on CaLa2S4 (I-43d): refractive index 2.6 (single crystal, long-wavelength electronic limit n_inf, extrapolated)."], "ground_state": {"method": "r²SCAN", "program": "dft", "energy_above_hull_meV_per_atom": 14, "magnetic_order": "none"}, "notes_on_the_results": {"notes": ["The k-mesh may be coarse for the vibrations. It wasn't refined further, since a small error in their forces would change the static permittivity by under 4%.", "Of the 14.4 that the ions add to the mean permittivity, 2.47 comes from the vibration at 132 cm⁻¹ (kinetic energy 56% S and 43% La), 2.23 from that at 136 cm⁻¹ (43% S, 38% Ca and 18% La) and 2.03 from that at 196 cm⁻¹ (54% Ca and 42% S). The lowest vibration that adds 0.1 or more is at 81 cm⁻¹ (62% La and 33% Ca), and adds 0.65. The polar vibrations' mean frequency, weighted by what each adds and taken over inverse squares, is 147 cm⁻¹.", "The lowest optical vibration's kinetic energy is 62% La and 33% Ca, and the highest one's 100% S."]}, "run_times": {"this_property": ["r²SCAN DFPT Γ-point phonons, permittivity and Born charges with their ground state (14 atoms, 45 k-points, further k-points of its own for the field's response): 3.8 min on 4 vCPUs (Intel Xeon Platinum 8375C)."]}}